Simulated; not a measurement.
{"formula": "SrPa2Cl11", "space_group": "I4/mcm", "property": "orbital make-up of the electronic states", "method": {"name": "r²SCAN+rVV10, with Löwdin's projections of the states", "program": "our DFT code", "known_error": "In our tests on 61 crystals, our DFT code and VASP agreed within 0.05 eV on a centre and 1 point on a share nine times in ten, but another choice of orbitals often changes a share by 10 to 60% of itself, and typically moves a centre by 0.1 eV, or by 0.3 for an early metal's d and 0.7 for a metal's p."}, "notes": ["Our DFT code projects the states on free atoms' orbitals, made orthogonal by Löwdin's method, and our own script averages over energy, so counts and shares are approximate.", "A shell's centre is the mean energy of the middle 80% of its filled states, over all its element's atoms, and its marks are the means around their 10% and 90% points. Its count includes its share of the bonds, so a formally empty shell has one too.", "Energies are from the Fermi level, and states are counted down to −12 eV, or −17 for Pa 6d and Cl 3p. A shell may have gaps between its marks, so its centre is a mean and needn't be a level. Weight in a distant band can pull a mark far out, and the centre too.", "In reality the 5f states of Pa are much changed by spin–orbit coupling and by correlation, which are left out, so their figures are only a rough guide.", "Densities of states are of both spins, and are converged to about 5%, except beside narrow peaks and in dips. Those at the Fermi level are averaged over about 0.1 eV, so beside a steep edge they take in its tail.", "Most metals' empty p shells aren't projected on, so their neighbours' counts and shares take in part of that weight.", "The empty d shell of Sr is projected on for the shares, and not for the counts.", "The d shells of Sr and Pa are wide enough to take in part of the neighbours' states, so their weight in the filled states and at the Fermi level can be too high.", "The remaining notes are on the crystal's structure and ground state.", "Few compounds of Pa have been made, so a missing competing phase is likelier than usual.", "A partly filled 5f shell has several states in r²SCAN, and a calculation can end in one that is up to 0.1 eV per atom above the lowest, with another gap and another ranking of the magnetic orders.", "r²SCAN+rVV10 can give a metal moments that are too large, or that the real one lacks, and can choose the wrong order."], "caution": "The crystal's structure or ground state is in some doubt; see the notes after the results.", "structure": {"cell": {"a": 11.777, "c": 13.391}, "sites": [["Sr", "4a", 0, 0, 0.25], ["Pa", "8h", 0.1658, 0.6658, 0], ["Cl", "4d", 0, 0.5, 0], ["Cl", "8h", 0.3137, 0.8137, 0], ["Cl", "32m", 0.0605, 0.2168, 0.3643]], "relaxed_in": "r²SCAN+rVV10", "starting_structure": "a calculated one from the Alexandria database"}, "values": {"filled_shells": {"Pa 6d": {"electrons_per_atom": 2.3, "centre_eV": null, "lower_mark_eV": null, "upper_mark_eV": -3.7}, "Pa 5f": {"electrons_per_atom": 1.7, "centre_eV": -2.57, "lower_mark_eV": -4.2, "upper_mark_eV": 0.0}, "Cl 3p": {"electrons_per_atom": 5.3, "centre_eV": -3.79, "lower_mark_eV": -5.2, "upper_mark_eV": -2.8}}, "states_at_the_fermi_level_per_eV_per_atom": 0.8, "mean_states_per_eV_per_atom_in_ranges_from_the_fermi_level": {"−1.5 to 0 eV": 0.048, "−0.3 to 0 eV": 0.24, "0 to 0.3 eV": 0.24, "0 to 1.5 eV": 1.13}, "shares_at_the_fermi_level_percent": {"Pa 5f": 99}, "states_at_the_fermi_level_per_eV_per_atom_of_its_element": {"Sr 4d": 0.0, "Pa 6d": 0.007, "Pa 5f": 5.55, "Cl 3p": 0.001}}, "ground_state": {"method": "r²SCAN+rVV10", "program": "our DFT code", "energy_above_hull_meV_per_atom": 88, "magnetic_order": "antiferromagnetic", "kind_of_order_is_decided_in_this_method": false}, "notes_on_the_results": {"notes": ["Part of Pa 6d lies far down, among the s bands, which pull its lower mark down to −16.2 eV, and can pull its centre too, which comes out at −6.79 eV, so neither is given as a value.", "Within 1.5 eV of the Fermi level the density of states, per eV and atom and averaged over about 0.1 eV, is highest (4.42) at +1.10 eV. It stays above half of that from +0.93 to +1.23 eV. Unaveraged, it is under 0.002, as in a gap or a very light band, from about −2.48 to −0.03 eV.", "The remaining notes are on the crystal's structure and ground state.", "The ground state's moments on protactinium are the spins alone, without the orbital moments that spin–orbit coupling brings. The real moments on protactinium, and their order, may be quite different, or they may vanish.", "The magnetic order is undecided, since the lowest states are too close to rank with confidence.", "The ground state's Fermi level lies less than 0.1 eV above a gap of about 2.5 eV, with 2 electrons between them for every 28 atoms, and less than 0.1 eV below a gap of about 0.9 eV, with 2 holes between them for every 28 atoms. r²SCAN puts the filled 5f levels of protactinium too high and the empty ones too low, which can close a gap. Such salts are usually insulators, so the real crystal may well have a gap."]}, "run_times": {"this_property": ["Our DFT code, r²SCAN+rVV10 single point with density of states, 2 runs (28 atoms, 5×5×5 k-mesh, 8×8×8 k-mesh for the density of states, spin-polarised): 9.4 to 29 min each on 16 vCPUs.", "Of these, the runs added for the analysis of the shells (methods run: r²SCAN+rVV10) used 2.5 vCPU-hours.", "Of these, the runs added for the analysis of the Fermi level (methods run: r²SCAN+rVV10) used 7.7 vCPU-hours.", "A calculation may also rest on runs that weren't added for it."]}}